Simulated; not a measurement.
{"formula": "Sc4Ru5Ga", "space_group": "P4/mmm", "property": "plasma frequency and Fermi velocity", "method": {"name": "r²SCAN", "program": "The DFT code and BoltzTraP2 26.3.1", "known_error": "In our tests on 28 metals, its plasma frequencies missed the measured ones by 13% in the median and were mostly too high, most of all in the magnets Fe and FeSn, at 1.7 and 2.6 times the measured."}, "notes": ["BoltzTraP2 interpolated the bands from 5655 irreducible k-points. The sums over the Fermi surface are at 300 K, without spin–orbit coupling. The plasma frequency is Drude's, unscreened. All electrons are taken to have one mean free path λ, which isn't calculated. Correlations that make electrons heavier are left out."], "structure": {"cell": {"a": 3.174, "c": 15.623}, "sites": [["Sc", "2g", 0, 0, 0.1026], ["Sc", "2g", 0, 0, 0.3079], ["Ru", "1c", 0.5, 0.5, 0], ["Ru", "2h", 0.5, 0.5, 0.2053], ["Ru", "2h", 0.5, 0.5, 0.4118], ["Ga", "1b", 0, 0, 0.5]], "relaxed_in": "r²SCAN", "starting_structure": "a calculated one from the Alexandria database"}, "values": {"plasma_frequency_eV": 5.88, "rms_fermi_velocity_1e5_m_per_s": 4.85, "resistivity_times_mean_free_path_1e-16_ohm_m2": 8.48, "lowest_plasma_frequency_eV": 4.41, "highest_plasma_frequency_eV": 6.49, "resistivity_times_mean_free_path_along_best_axis_1e-16_ohm_m2": 7.11, "resistivity_times_mean_free_path_along_worst_axis_1e-16_ohm_m2": 13.8}, "ground_state": {"method": "r²SCAN", "program": "dft", "energy_above_hull_meV_per_atom": 31, "magnetic_order": "none"}, "notes_on_the_results": {"notes": ["The plasma frequency is 6.49 eV in the ab plane and 4.41 along c, with a root mean square of 5.88. On their own k-mesh, these sums have 0.88 states per eV and atom at the Fermi level.", "The resistivity times λ is 7.11 × 10⁻¹⁶ Ω m² in the ab plane and 13.8 along c, with a harmonic mean of 8.48."]}, "run_times": {"this_property": ["r²SCAN single point with band energies (10 atoms, 288 k-points, bands at 63 k-points): 21 s on 4 vCPUs (AMD EPYC).", "r²SCAN single point with band energies, 15 runs (10 atoms, 288 k-points): from 8 s (bands at 144 k-points) to 29 s (bands at 1,131 k-points) on 16 vCPUs (AMD EPYC), summing to 5.0 min.", "BoltzTraP2, band interpolation and Boltzmann transport, 5 runs (10 atoms, 11 bands): from 9 s (63 irreducible k-points) to 41 s (2,079 irreducible k-points) on 4 vCPUs (AMD EPYC), summing to 88 s.", "BoltzTraP2, band interpolation and Boltzmann transport (10 atoms, 11 bands, 5,655 irreducible k-points): 2.3 min on 32 vCPUs (AMD EPYC).", "Together these used 2.7 vCPU-hours."]}}